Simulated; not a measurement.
{"formula": "CrMnFe", "space_group": "P3m1", "property": "orbital make-up of the electronic states", "method": {"name": "r²SCAN, with Löwdin's projections of the states", "program": "our DFT code", "known_error": "In our tests on 61 crystals, our DFT code and VASP agreed within 0.05 eV on a centre and 1 point on a share nine times in ten, but another choice of orbitals often changes a share by 10 to 60% of itself, and typically moves a centre by 0.1 eV, or by 0.3 for an early metal's d and 0.7 for a metal's p."}, "notes": ["Our DFT code projects the states on free atoms' orbitals, made orthogonal by Löwdin's method, and our own script averages over energy, so counts and shares are approximate.", "A shell's centre is the mean energy of the middle 80% of its filled states, over all its element's atoms, and its marks are the means around their 10% and 90% points. Its count includes its share of the bonds, so a formally empty shell has one too.", "Energies are from the Fermi level, and states are counted down to −12 eV, or −17 for Cr 3d. A shell may have gaps between its marks, so its centre is a mean and needn't be a level. Weight in a distant band can pull a mark far out, and the centre too.", "Densities of states are of both spins, and are converged to about 5%, except beside narrow peaks and in dips. Those at the Fermi level are averaged over about 0.1 eV, so beside a steep edge they take in its tail.", "The rest of the states lies in shells that aren't named, such as most elements' outer s, or in no orbital, as between the atoms. Most metals' empty p shells aren't projected on, so their neighbours' counts and shares take in part of that weight.", "The remaining notes are on the crystal's structure and ground state.", "r²SCAN puts the magnetic metals Cr, Fe and Co too low in energy beside many of their compounds, so one that has been made can seem unstable, most of all where that element is among its competing phases.", "r²SCAN can give a metal moments that are too large, or that the real one lacks, and can choose the wrong order.", "r²SCAN's large moments on Mn made several metals' volumes over 5% too large in our tests."], "structure": {"cell": {"a": 4.072, "c": 2.594}, "sites": [["Cr", "1a", 0, 0, 0], ["Mn", "1b", "1/3", "2/3", 0.3232], ["Fe", "1c", "2/3", "1/3", 0.7022]], "relaxed_in": "r²SCAN", "starting_structure": "a calculated one from the Alexandria database"}, "values": {"filled_shells": {"Cr 3d": {"electrons_per_atom": 5.2, "centre_eV": -2.49, "lower_mark_eV": -4.3, "upper_mark_eV": -0.6}, "Mn 3d": {"electrons_per_atom": 5.7, "centre_eV": -2.61, "lower_mark_eV": -4.5, "upper_mark_eV": -1.0}, "Fe 3d": {"electrons_per_atom": 6.7, "centre_eV": -2.92, "lower_mark_eV": -4.6, "upper_mark_eV": -1.0}}, "states_at_the_fermi_level_per_eV_per_atom": 0.66, "mean_states_per_eV_per_atom_in_ranges_from_the_fermi_level": {"−1.5 to 0 eV": 0.91, "−0.3 to 0 eV": 0.79, "0 to 0.3 eV": 0.76, "0 to 1.5 eV": 1.13}, "shares_at_the_fermi_level_percent": {"Cr 3d": 40, "Fe 3d": 26, "Mn 3d": 20, "the rest": 14}, "states_at_the_fermi_level_per_eV_per_atom_of_its_element": {"Cr 3d": 0.8, "Mn 3d": 0.39, "Fe 3d": 0.52}}, "ground_state": {"method": "r²SCAN", "program": "our DFT code", "energy_above_hull_meV_per_atom": 186, "magnetic_order": "ferrimagnetic"}, "notes_on_the_results": {"notes": ["Within 1.5 eV of the Fermi level the density of states, per eV and atom and averaged over about 0.1 eV, is highest (1.52) at the lower end of that range. Within 1.5 eV of the Fermi level it is lowest (0.66) at +0.05 eV."]}, "run_times": {"this_property": ["Our DFT code, r²SCAN single point with density of states (3 atoms, 1,400 k-points, 9,025-point k-mesh for the density of states, spin-polarised): 1.7 min on 4 vCPUs (Intel Xeon)."]}}